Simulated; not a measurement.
{"material": "A free film of rutile (P4₂/mnm) SnO2 with (100) faces, 6 layers of cations thick, in a 2×1 cell, at its crystal's own lattice, with 1 × (O replaced by 2 F) on each face of the cell", "series": ["A free film of rutile (P4₂/mnm) SnO2 with (100) faces, 6 layers of cations thick, in a 2×1 cell, at its crystal's own lattice, with both faces ended alike. What changes is the ending.", "A free film of rutile (P4₂/mnm) SnO2 with (100) faces, 6 layers of cations thick, in a 2×1 cell, at its crystal's own lattice, with n × (O replaced by 2 F) on each face of the cell. What changes is the number n."], "method": "Plane-wave PAW DFT in VASP 6.6.1, with static nuclei and a 600 eV cutoff, on a neutral periodic film of Sn12O22F4 with 14 Å of vacuum and a dipole correction. It was cut from the crystal's r²SCAN+rVV10 structure (indexed on a cell of 4.748, 4.748 and 3.201 Å at 90.0°, 90.0° and 90.0°), with a face of 6.401 × 4.748 Å at 90.0°. Energies are on a 2×3 k-mesh that is shifted off Γ. Levels are on a 3×4 one with Γ, which can miss a band's edge, and so are HSE06's energies, as differences from r²SCAN+rVV10's. One-shot HSE06 is HSE06's energy and levels on r²SCAN+rVV10's orbitals, without self-consistency. There is no vibrational energy, substrate or electrode. The learned potential PET-MAD, with an electrostatic term of ours, relaxed 429 arrangements of a face on 1 cut of the crystal, with the inside held, and then 12 whole films. With its steps, r²SCAN+rVV10 relaxed 1 structure. No larger cell was searched, and no other phase unless the film fell into it. Its cations were cut only as they can be in the face's smallest cell. Every atom was free, with no symmetry. The other functionals' values are single points on that structure and on its crystal's. By our own marks, a film keeps its phase if at most a twentieth of its middle layers' bonds break, as few are new, and as vectors they lie within 0.35 Å of the crystal's on average. A bond that moves by over 1.2 Å counts as broken.", "known_errors": ["We have no measured energy for this sort of ending.", "The crystals' ionisation energies in HSE06, one-shot or self-consistent, against 9 from photoemission on oxides and GaN: 7% off on average (our mark is 10%), and 3 are too large in size; the changes between them are 71% off (mark 50%), and 24 of 27 go the right way. This missed our marks.", "A search with twice the effort, from another seed, found a lower form, by over 0.02 J/m², in 3 of 34 films with an ending or moved ions that keep their phase. The largest gain was 0.09 J/m², or 8% of their mean surface energy.", "The records give the forms so found, but a film with no such start may have missed as much.", "In PBEsol, Quantum ESPRESSO's energies for each area differ from VASP's by 1.1% on average, in 82 of our bare films.", "On average over the 16 of our bare SnO2 films that had both, one-shot HSE06 differs from self-consistent HSE06 by 1.1% in the energy for each area, +0.05 eV (+0.6%) in the ionisation energy and +0.01 eV (+0.5%) in the gap."], "thickness_at_the_crystal's_density_nm": 1.42, "r²SCAN+rVV10_phase": "Of the 36 bonds that its middle has as cut, it has broken 0, and it has made 0 new. As vectors they lie 0.01 Å from the crystal's. The coordination there is 6.0. So it keeps its phase.", "energies": {"about": "The film's energy over that of its crystal and the gases, for the area of its two faces, so it's their mean. The cell takes up 4 HF and gives off 2 H2O, as free molecules at 0 K.", "surface_energy_J_per_m2": {"r²SCAN+rVV10": 0.852, "r²SCAN": 0.667, "PBEsol": 0.627, "LDA": 0.745, "one-shot HSE06": 0.653, "spread_as_percent_of_the_main_value": 26}, "the_compound's_usual_phase": "rutile (P4₂/mnm)", "the_film's_energy_over_that_phase's_crystal_and_the_gases_meV_per_cation": {"r²SCAN+rVV10": 269.5, "r²SCAN": 211.0, "PBEsol": 198.2, "LDA": 235.5, "one-shot HSE06": 206.3}, "coverage": "3.29 × (O replaced by 2 F) per nm²", "energy_of_the_change_from_the_bare_film_eV": {"for": "each (O replaced by 2 F)", "r²SCAN+rVV10": -1.574, "r²SCAN": -1.49, "PBEsol": -1.215, "LDA": -1.502, "one-shot HSE06": -1.311, "methods_agree_on_the_sign": "yes"}}, "r²SCAN+rVV10_stress": {"about": "The film's stress beyond its crystal's, as the mean of its two faces. It's positive where a face would shrink, and x is along the cell's first axis.", "surface_stress_N_per_m": {"xx": 1.67, "yy": -0.1, "xy": 0.0}}, "levels_eV": {"the_top's_vacuum_over_the_bottom's": {"r²SCAN+rVV10": 0.0, "r²SCAN": 0.0, "PBEsol": 0.0, "LDA": 0.0}, "about_the_edges": "Against the vacuum beside each face. The film's own edges are its last filled and first empty levels, wherever in the film they lie. The crystal's edges are those of the bulk, placed by the mean potential at the middle layers' cations, so they leave out surface states and confinement.", "the_film's_own_edges": {"r²SCAN+rVV10": {"top": {"ionisation_energy": 9.02, "electron_affinity": 7.02}, "bottom": {"ionisation_energy": 9.02, "electron_affinity": 7.02}, "gap": 2.0}, "one-shot HSE06": {"top": {"ionisation_energy": 9.91, "electron_affinity": 6.82}, "bottom": {"ionisation_energy": 9.91, "electron_affinity": 6.82}, "gap": 3.09}}, "the_crystal's_edges": {"r²SCAN+rVV10": {"top": {"ionisation_energy": 9.1, "electron_affinity": 7.32}, "bottom": {"ionisation_energy": 9.1, "electron_affinity": 7.32}, "gap": 1.78}, "one-shot HSE06": {"top": {"ionisation_energy": 9.97, "electron_affinity": 7.1}, "bottom": {"ionisation_energy": 9.97, "electron_affinity": 7.1}, "gap": 2.87}}, "change_in_the_crystal's_ionisation_energy_from_the_bare_film_as_the_faces'_mean": {"r²SCAN+rVV10": 0.74, "one-shot HSE06": 0.74, "methods_agree_on_the_sign": "yes"}}, "r²SCAN+rVV10_structure": {"about": "Coordinations are Hoppe's effective ones, with their weighted bond lengths. An anion's charge is Bader's, with its hydrogens'. A face's anions are those down to 1.2 Å under its outer layer of cations.", "space_group_within_0.05_A": "P2_1", "its_cut_leaves_two_like_faces": true, "the_crystal": {"coordination": 6.0, "bond_A": 2.061, "bader_charge_e": 2.6, "anions": ["8 O on 3 cations at 2.06 Å, -1.30 e"]}, "layers_of_cations_from_the_top": {"coordination": [5.3, 6.0, 6.0, 6.0, 6.0, 5.3], "bond_A": [2.031, 2.06, 2.061, 2.061, 2.06, 2.031], "bader_charge_e": [2.57, 2.6, 2.6, 2.6, 2.6, 2.57]}, "spacings_between_them_A": [2.381, 2.378, 2.378, 2.378, 2.381], "their_changes_from_the_crystal's_percent": [0.3, 0.2, 0.2, 0.2, 0.3], "each_face's_anions_and_any_foreign_ones_inside": {"top": ["1 F on 1 cation at 1.92 Å, -0.71 e", "1 F on 2 cations at 2.10 Å, -0.73 e", "1 O on 2 cations at 1.98 Å, -1.13 e", "2 O on 3 cations at 2.07 Å, -1.28 e"], "bottom": ["1 F on 1 cation at 1.92 Å, -0.71 e", "1 F on 2 cations at 2.10 Å, -0.73 e", "1 O on 2 cations at 1.98 Å, -1.13 e", "2 O on 3 cations at 2.07 Å, -1.28 e"]}, "cell_A": [[6.401, 0.0, 0.0], [0.0, 4.748, 0.0], [0.0, 0.0, 28.7]], "fractional_positions": {"F": "0.2812 0.7932 0.7562; 0.5087 0.3048 0.7387; 0.2452 0.8049 0.2612; 0.4730 0.2933 0.2438", "O": "0.9810 0.3359 0.7411; 0.5052 0.6918 0.6773; 0.0007 0.7067 0.6739; 0.2538 0.1987 0.6579; 0.7492 0.1912 0.6546; 0.2530 0.8048 0.5922; 0.7510 0.8037 0.5921; 0.5008 0.3032 0.5736; 0.0028 0.3059 0.5735; 0.0019 0.6941 0.5094; 0.5019 0.6929 0.5091; 0.2519 0.1929 0.4908; 0.7519 0.1941 0.4906; 0.7510 0.8059 0.4265; 0.2530 0.8032 0.4263; 0.0028 0.3037 0.4079; 0.5008 0.3048 0.4078; 0.0047 0.6912 0.3453; 0.5000 0.6987 0.3421; 0.7532 0.2066 0.3261; 0.2487 0.1918 0.3227; 0.7728 0.8357 0.2589", "Sn": "0.2386 0.5003 0.7111; 0.7559 0.4907 0.7034; 0.4997 0.9951 0.6248; 0.0041 0.0029 0.6238; 0.7512 0.4989 0.5415; 0.2526 0.4993 0.5413; 0.5012 0.9992 0.4587; 0.0027 0.9989 0.4584; 0.7497 0.5029 0.3762; 0.2541 0.4951 0.3752; 0.9980 0.9906 0.2966; 0.5153 0.0003 0.2889"}}, "run_times": ["a crystal's r²SCAN+rVV10 relaxation in VASP, with steps from PET-MAD (6 atoms): 398 s on 16 vCPUs (AMD EPYC).", "a search of the faces with the learned potential PET-MAD, 5 runs (18 to 38 atoms): 106 to 299 s each on 16 vCPUs (AMD EPYC, Intel Xeon).", "a film's r²SCAN+rVV10 relaxation in VASP, with steps from PET-MAD, 2 runs (18 to 38 atoms): 778 to 1,527 s each on 16 vCPUs (AMD EPYC).", "relaxations with the learned potential PET-MAD (38 atoms): 58 s on 8 vCPUs (AMD EPYC).", "a film's single points in VASP, in r²SCAN+rVV10, r²SCAN, PBEsol and the LDA, with Bader's charges by critic2, 2 runs (18 to 38 atoms): 473 to 1,524 s each on 16 vCPUs (AMD EPYC).", "a film's one-shot HSE06 single point in VASP, after one in r²SCAN+rVV10, 2 runs (18 to 38 atoms): 584 to 1,296 s each on 16 vCPUs (AMD EPYC).", "a crystal's single points in VASP, in r²SCAN+rVV10, r²SCAN, PBEsol and the LDA, with Bader's charges by critic2, 2 runs (6 to 12 atoms): 265 to 323 s each on 16 vCPUs (AMD EPYC, Intel Xeon).", "a crystal's one-shot HSE06 single point in VASP, after one in r²SCAN+rVV10, 3 runs (6 to 12 atoms): 343 to 631 s each on 16 vCPUs (AMD EPYC).", "a crystal's single points in VASP, in r²SCAN+rVV10, r²SCAN, PBEsol and the LDA, with Bader's charges by critic2 (6 atoms): 162 s on 8 vCPUs (AMD EPYC).", "a molecule's r²SCAN+rVV10 relaxation in VASP, and its single points in the other functionals, 2 runs (2 to 3 atoms): 457 to 496 s each on 16 vCPUs (AMD EPYC)."]}